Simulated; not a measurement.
{"formula": "Y2Cu2Sn", "space_group": "P4/mbm", "property": "plasma frequency and Fermi velocity", "method": {"name": "r²SCAN", "program": "The DFT code and BoltzTraP2 26.3.1", "known_error": "In our tests on 28 metals, its plasma frequencies missed the measured ones by 13% in the median and were mostly too high, most of all in the magnets Fe and FeSn, at 1.7 and 2.6 times the measured."}, "notes": ["BoltzTraP2 interpolated the bands from 255 irreducible k-points. The sums over the Fermi surface are at 300 K, without spin–orbit coupling. The plasma frequency is Drude's, unscreened. All electrons are taken to have one mean free path λ, which isn't calculated. Correlations that make electrons heavier are left out."], "caution": "The crystal's structure or ground state is in some doubt; see the notes after the results.", "structure": {"cell": {"a": 7.403, "c": 3.827}, "sites": [["Y", "4g", 0.1727, 0.6727, 0], ["Cu", "4h", 0.3807, 0.8807, 0.5], ["Sn", "2b", 0, 0, 0.5]], "relaxed_in": "r²SCAN", "starting_structure": "a calculated one from the Alexandria database"}, "values": {"plasma_frequency_eV": 3.93, "rms_fermi_velocity_1e5_m_per_s": 4.84, "resistivity_times_mean_free_path_1e-16_ohm_m2": 17.4, "lowest_plasma_frequency_eV": 2.8, "highest_plasma_frequency_eV": 5.53, "resistivity_times_mean_free_path_along_best_axis_1e-16_ohm_m2": 9.7, "resistivity_times_mean_free_path_along_worst_axis_1e-16_ohm_m2": 28.8}, "ground_state": {"method": "r²SCAN", "program": "dft", "energy_above_hull_meV_per_atom": 55, "magnetic_order": "none"}, "notes_on_the_results": {"notes": ["The plasma frequency is 2.80 eV in the ab plane and 5.53 along c, with a root mean square of 3.93. On their own k-mesh, these sums have 0.53 states per eV and atom at the Fermi level.", "The resistivity times λ is 28.8 × 10⁻¹⁶ Ω m² in the ab plane and 9.70 along c, with a harmonic mean of 17.4.", "The remaining notes are on the crystal's structure and ground state.", "Another structure of this formula, one from Alexandria in space group Cmmm, lies 13 meV per atom below the crystal."]}, "run_times": {"this_property": ["r²SCAN single point with band energies (10 atoms, 216 k-points, bands at 48 k-points): 12 s on 4 vCPUs (AMD EPYC).", "r²SCAN single point with band energies, 4 runs (10 atoms, 216 k-points): from 6 s (bands at 255 k-points) to 27 s (bands at 320 k-points) on 16 vCPUs, summing to 60 s.", "BoltzTraP2, band interpolation and Boltzmann transport, 3 runs (10 atoms, 8 bands): from 4 s (48 irreducible k-points) to 6 s (255 irreducible k-points) on 4 vCPUs (Intel Xeon), summing to 15 s.", "Together these used 18 vCPU-minutes."]}}